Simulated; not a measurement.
{"formula": "CrRh9Ir2", "space_group": "P4/mmm", "property": "Mössbauer parameters", "of": {"nucleus": "193Ir"}, "method": {"name": "r²SCAN", "program": "dft", "known_error": "These runs use the DFT code's usual PAW data, as the ground state did."}, "notes": ["The hyperfine field rests on the calculated magnetic order, leaves out its orbital and dipolar parts, which can be as large, and isn't given as a value. It has hardly been tested at this nucleus, and may be several times off.", "Spin–orbit coupling is left out, which can move the gradients at and beside Ir. In our tests it moved some heavy elements' by next to nothing, and Bi's in Bi₂Se₃ by over half.", "The gradients are those of the magnetic state, whose order, uneven filling of the orbitals or slight distortion can give a site a gradient or an asymmetry that the structure's symmetry forbids.", "The remaining notes are on the crystal's structure and ground state.", "r²SCAN puts the magnetic metals Cr, Fe and Co too low in energy beside many of their compounds, so one that has been made can seem unstable, most of all where that element is among its competing phases.", "r²SCAN can give a metal moments that are too large, or that the real one lacks, and can choose the wrong order."], "caution": "Some of these results are doubtful; see the notes after them.", "values": {"sites": {"Ir": {"isomer_shift_mm_per_s": 0.7, "quadrupole_splitting_mm_per_s": 0.07, "contact_hyperfine_field_T": null}}}, "structure": {"cell": {"a": 3.8, "c": 11.424}, "sites": [["Cr", "1a", 0, 0, 0], ["Rh", "1c", 0.5, 0.5, 0], ["Rh", "2e", 0, 0.5, 0.5], ["Rh", "2h", 0.5, 0.5, 0.3324], ["Rh", "4i", 0, 0.5, 0.1655], ["Ir", "2g", 0, 0, 0.3336]], "relaxed_in": "r²SCAN", "starting_structure": "a calculated one from the Alexandria database"}, "ground_state": {"method": "r²SCAN", "program": "dft", "energy_above_hull_meV_per_atom": 22, "magnetic_order": "ferromagnetic"}, "notes_on_the_results": {"notes": ["The parameters are for atoms at rest. Velocities are for the γ ray of 73 keV. The splitting has the sign of eQVzz, for the ground level's tabulated quadrupole moment Q of +751 mb (Stone, IAEA, INDC(NDS)-0833, 2021).", "At Ir, a coarser mesh of k-points changes the quadrupole splitting by 0.06 mm/s.", "So its gradient, in 10²¹ V/m², isn't given as a value: Vzz = +0.43 along c and η = 0.", "At Ir the calculation gives a contact hyperfine field of +2.4 T, counted as positive along the crystal's net spin moment.", "By Löwdin's projections in the DFT code, Ir's d orbitals hold 7.85 electrons, and dxy + dx²−y² − (dxz + dyz)/2 − dz² is +0.01, with z along the axis of Vzz. These counts move charge from anions to cations, so they compare only between sites with like neighbours, and to about 0.03 electron. A positive imbalance makes Vzz more positive, but uneven p orbitals, which aren't counted, often outweigh it.", "The isomer shift is against Ir metal, from the density at the nucleus by a straight line that is fitted to the measured shifts of 7 sites. So few sites make the known error itself unsure, and five of them are complex ions, which we calculated in salts of our own choice."]}, "run_times": {"this_property": ["r²SCAN single point with electric field gradients (12 atoms, 1,152 k-points, spin-polarised): 86 s on 16 vCPUs (Intel Xeon).", "r²SCAN single point with electric field gradients on a coarser k-mesh as a check (12 atoms, 486 k-points, spin-polarised): 3.0 min on 4 vCPUs (Intel Xeon).", "r²SCAN single point (12 atoms, 800 k-points, spin-polarised): 49 s on 16 vCPUs (AMD EPYC).", "Together these used 48 vCPU-minutes."]}}